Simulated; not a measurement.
{"formula": "Rb2Mg2S3", "space_group": "C2/m", "property": "refractive index and optical absorption", "method": {"name": "r²SCAN+rVV10 by independent particles, moved to HSE06's gap, without excitons, local fields, phonons or spin–orbit coupling", "program": "dft", "known_error": "In our tests on 54 crystals with direct gaps over 1.2 eV, it missed the refractive index measured below the gap by 3% on average, while Abbe numbers were about a quarter too high, and absorption near the edge was often only half the measured."}, "notes": ["The onsets share the error of HSE06's gap. In our tests on 150 semiconductors to which it gave 1 to 4 eV, HSE06 missed the measured gap by 0.3 eV on average, and was up to about 1 eV too narrow in ionic ones.", "The remaining notes are on the crystal's structure and ground state.", "The gap in r²SCAN+rVV10 is typically 20 to 30% too narrow, by our tests."], "structure": {"cell": {"a": 13.656, "b": 4.108, "c": 8.117, "beta": 123.34}, "sites": [["Rb", "4i", 0.4353, 0, 0.6491], ["Mg", "4i", 0.1921, 0, 0.071], ["S", "2a", 0, 0, 0], ["S", "4i", 0.1923, 0, 0.7621]], "relaxed_in": "r²SCAN+rVV10", "starting_structure": "a calculated one from the Alexandria database"}, "values": {"refractive_index_at_long_wavelengths": 1.89, "electronic_permittivity": 3.57, "refractive_index_at_589_nm": 1.95, "refractive_index_at_589_nm_by_polarisation": {"along b": 1.94, "at 49° from c": 1.94, "at 15° from a": 1.95}, "birefringence_at_long_wavelengths": 0.012, "birefringence_at_589_nm": 0.016, "abbe_number": 23, "onset_of_direct_absorption_at_1_per_μm_eV": 4.18, "onset_above_band_gap_eV": 0.8, "onset_of_direct_absorption_at_10_per_μm_eV": 4.84, "direct_absorption_at_589_nm_per_μm": 0, "efficiency_of_an_ideal_solar_cell_0.5_μm_thick_by_direct_absorption_percent": 0.5}, "ground_state": {"method": "r²SCAN+rVV10", "program": "dft", "energy_above_hull_meV_per_atom": 12, "magnetic_order": "none"}, "notes_on_the_results": {"notes": ["Every transition is moved up by 0.56 eV, which makes the least direct gap 3.44 eV, as in HSE06. The band gap in HSE06 is 3.39 eV, and without phonons nothing is absorbed between the two.", "The transition across r²SCAN+rVV10's least direct gap, at Γ, is weak: its Kane energy 2|p|²/m is 0.55 eV, as a mean over polarisations. The first transition at that point whose mean Kane energy is 1 eV or more lies 0.73 eV higher.", "Direct absorption that is under 1 per μm, but can still matter in a thick piece, begins at the least direct gap of 3.44 eV.", "Some polarisation reaches 1 per μm at 3.54 eV, and at 4.29 eV all of them do, a spread of 0.75 eV. The first polarisation lies along b and the last nearly perpendicular to the bc plane, 90° apart. In between, the strongest absorption falls back to 1.3 per μm, at 4.18 eV.", "Up to 10 eV, the mean ε₂, smoothed by 0.1 eV, has peaks of 6.2 at 6.7 eV and 5.3 at 8.7 eV."]}, "run_times": {"this_property": ["HSE06 single point with band energies (7 atoms, 54 k-points, bands at 3 k-points): 6 s on 16 vCPUs (AMD EPYC 9R45).", "r²SCAN+rVV10 single point with independent-particle optics (7 atoms, 96 k-points, 48-point k-mesh for the optics, 63 bands, k·p interpolation between the k-points): 20 s on 4 vCPUs (AMD EPYC).", "r²SCAN+rVV10 single point with independent-particle optics (7 atoms, 96 k-points, 1 k-point for the optics, 16 empty bands): 29 s on 4 vCPUs (Intel Xeon).", "Together these used 4.9 vCPU-minutes."]}}